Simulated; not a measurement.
{"property": "hyperfine couplings of a paramagnetic defect, as ESR and ENDOR would see them", "host": "β-Ga₂O₃", "formula": "Ga2O3", "defect": "Li on a site of Ga next to Ti on a site of Ga", "symbol": "Li_Ga–Ti_Ga", "charge": 2, "spin_S": "3/2", "lies_on": "site 1 of Ga's 2 kinds (4 O at a mean 1.84 Å in the crystal) and site 2 of Ga's 2 kinds (6 O at a mean 2.00 Å in the crystal)", "method": "Every coupling is calculated by DFT, and not measured, in the plane-wave PAW program VASP 6.6.1 (a patched build), with the tensors as in Szász, Hornos, Marsman and Gali (Phys. Rev. B 88, 075202). Each is under its method's name: the screened hybrid HSE06; DD-PBE0, an unscreened hybrid with a share of 1/ε∞ = 0.265 of exact exchange (with ε∞ from r²SCAN in our DFT code); the meta-GGA r²SCAN; or the GGA PBEsol. With less exact exchange a trapped carrier tends to spread further. The cell has 170 sites, on r²SCAN's lattice from our DFT code, with the Γ point alone, a cutoff of 435 eV and the PAW files Ga_d_GW, Li_sv_GW, O and Ti_sv. The starting structure and the spin came from an earlier search over sites, shapes and spins, in r²SCAN and HSE06 in our DFT code. HSE06 relaxed it at that spin, aiming at forces under 0.05 eV/Å. Each method was then made self-consistent at that one structure and spin, from HSE06's orbitals. The contact term includes VASP's perturbative term for the core's polarisation at O and Ti, which VASP finds with a GGA's potential in every method. It leaves out the frozen core's polarisation at Ga. No zero-field splitting is given, since this method can't give one for spins on heavier atoms or on separate anions. The calculation is scalar-relativistic, with no spin–orbit coupling, and so has no g shift and no orbital term. It has no vibrations either. Nuclear spins, moments and abundances are from EasySpin's table, after Stone (IAEA INDC(NDS)-0658 and 0650).", "lab_check": "For nuclei other than transition-metal guests' own, the method passed its check against 73 measured couplings of 45 centres: HSE06's median error in a coupling's size was 7%, with 65 within 30%. DD-PBE0's was 7%, r²SCAN's 10% and PBEsol's 19%. HSE06's median error in 16 measured quadrupole couplings' sizes was 8%, and 58 of 71 centres had the point group of their source's model. Signs weren't checked, and many of the measured values were read from abstracts or from others' tables. Another 8 measured centres have no finished calculation.", "known_error": "In tests in HSE06 on a few centres, the largest coupling of the atom with the most spin changed by up to 7% in a cell twice as large (5 centres, in SiC, AlN, Si₃N₄ and HfO₂), by up to 3% with a higher cutoff and finer grids (9 centres), and by under 1% when relaxed further (10). In the first two of those tests, weaker couplings changed by up to 11% and 6%. All of those were at the Γ point. For five more centres in smaller cells of InGaZnO₄, In₂O₃ and ZnO, three of them at a mean-value point, the higher cutoff and finer grids changed none by over 4%. In narrower gaps the spin reaches further, and the errors are larger: for Se⁺ in Si, in PBEsol, 512 sites on a mesh changed the nearest Si's coupling by about 20%, and a weaker one by over a factor of two. Each PAW file was tested on a few small radicals or free ions, against all-electron X2C in PySCF in the same functional, with the coupling's operator by our own code. Each isotope below has VASP's error in a for the worst test with s-like spin, and for the worst with pure p or d spin, whose a comes from polarisation alone, where there was such a test. Those errors are percentages of the all-electron HSE06 value, and a positive one lies on the side away from zero. With p or d spin, much of r²SCAN's and PBEsol's difference from HSE06 in a is this error in the core's treatment, so b and the atoms' spins compare the functionals more fairly. The field gradients weren't tested in that way. Quadrupole couplings of B, Zn, Ga, Ge and In may be somewhat off. Searching 61 defects again, with three times the random moves, found a lower state at 7 of their 183 stable charges (4%).", "definitions": "Couplings are for H = S·A·I, with the state's whole spin S, and include the sign of the isotope's magnetic moment. The isotropic part a is the contact term. The axial part b is half of the dipolar principal value of largest size, so an axial tensor has a + 2b along its axis and a − b across it. At g = 2, 28.0 MHz splits a line by 1 mT. Vzz is the electric field gradient's principal value of largest size, and η is |Vxx − Vyy|/|Vzz|. In the methods other than HSE06, b and Vzz are from the principal values whose axes lie nearest to HSE06's. An atom's spin is the net spin, in electrons, of all the space that is nearer to it than to any other atom, so a vacancy's is shared among its neighbours. The parts by angular momentum are those within its PAW sphere, which misses much of a diffuse orbital and can take in some of a neighbour's. Places are in Å from the defect's middle. They and the axes are in the Cartesian frame of the primitive cell below. A small v is a vacancy.", "notes": ["Another state, with Sz = 1/2, was relaxed too, and in HSE06 lies 0.01 eV above this one, which is too close to tell which is the ground state. That one has opposed spins, and so is a mixture of spin states, whose own energies usually lie further apart.", "The quadrupole coupling of Li may be somewhat too large. "], "structure_in_HSE06": {"in_words": "One Li lies on a 4-fold site of Ga, with 4 O at 1.84 to 1.93 Å. One Ti lies on a 6-fold site of Ga, with 6 O at 1.88 to 2.13 Å. Those two atoms are 3.13 Å apart.", "atoms_as_element_x_y_z_spin": ["Li 1.55 0.00 -0.21 -0.01", "Ti -1.55 0.00 0.21 0.00", "O 0.16 0.00 1.00 0.00", "O -1.28 1.47 -0.92 0.01", "O -1.28 -1.47 -0.93 0.01", "O 2.61 1.55 0.06 0.81", "O 2.61 -1.55 0.05 0.81", "O 1.26 -0.01 -2.12 0.93", "O -3.50 0.00 -0.06 0.00", "O -1.81 -1.53 1.66 0.00", "O -1.82 1.54 1.66 0.00"]}, "spin_on_all_atoms_by_element": {"HSE06": {"Ga": -0.06, "Li": -0.01, "O": 3.06, "Ti": 0.0}, "DD-PBE0": {"Ga": -0.06, "Li": -0.01, "O": 3.06, "Ti": 0.0}, "r²SCAN": {"Ga": -0.06, "Li": -0.01, "O": 3.07, "Ti": 0.0}, "PBEsol": {"Ga": -0.05, "Li": -0.01, "O": 3.06, "Ti": 0.0}}, "isotopes": {"⁷Li": {"I": "3/2", "γ/2π_MHz/T": 16.548, "Q_barn": -0.04, "natural_abundance_percent": 92.41, "tests_on_radicals": {"with s-like spin": {"all_electron_a_in_HSE06_MHz": 385, "VASP's_error_percent": {"HSE06": -5, "r²SCAN": -7, "PBEsol": -4}}}}, "⁴⁷Ti": {"I": "5/2", "γ/2π_MHz/T": -2.404, "Q_barn": 0.302, "natural_abundance_percent": 7.44, "tests_on_radicals": {"with pure d spin": {"all_electron_a_in_HSE06_MHz": 54.8, "VASP's_error_percent": {"HSE06": 21, "r²SCAN": -7}}, "with s-like spin": {"all_electron_a_in_HSE06_MHz": -40.1, "VASP's_error_percent": {"HSE06": -18, "r²SCAN": 28, "PBEsol": -20}}, "VASP's_error_in_b_in_HSE06_percent": 6}}, "¹⁷O": {"I": "5/2", "γ/2π_MHz/T": -5.774, "Q_barn": -0.0256, "natural_abundance_percent": 0.038, "tests_on_radicals": {"with s-like spin": {"all_electron_a_in_HSE06_MHz": -275, "VASP's_error_percent": {"HSE06": 3, "r²SCAN": 15, "PBEsol": 6}}, "with pure p spin": {"all_electron_a_in_HSE06_MHz": -58.8, "VASP's_error_percent": {"HSE06": 5, "r²SCAN": 69, "PBEsol": 19}}, "VASP's_error_in_b_in_HSE06_percent": 2}}, "⁶⁹Ga": {"I": "3/2", "γ/2π_MHz/T": 10.248, "Q_barn": 0.171, "natural_abundance_percent": 60.108, "tests_on_radicals": {"with s-like spin": {"all_electron_a_in_HSE06_MHz": 1783, "VASP's_error_percent": {"HSE06": -1, "r²SCAN": -3, "PBEsol": 0}}, "with pure p spin": {"all_electron_a_in_HSE06_MHz": -310, "VASP's_error_percent": {"HSE06": 22, "r²SCAN": 31, "PBEsol": 5}}, "VASP's_error_in_b_in_HSE06_percent": -2}}}, "about_the_shells": "No symmetry was imposed on the runs. The approximate point group has those of the crystal's operations that keep the nearby atoms within 0.07 Å (0.2 Å in a flexible network, if its bonds match), and the main spins and their couplings within 15%, in HSE06 or on a mesh if one was run. Spins and tensors are averaged over it, since the supercell and its k-point often have less symmetry than the defect. Where they split like nuclei by more than that, the group found is too low. A shell is the nuclei of one element that lie about as far from the defect's middle and whose principal values match within about 5% of the largest, by symmetry or by chance. Its values are their mean, and its place, neighbours and axis are those of one of them. Only the defect's own atoms, those with the most spin and the most strongly coupled are given, and none that lies nearly as close to the defect's image in the next cell. The values are for one frozen structure, whose spin can be gathered on fewer atoms than ESR finds. A real centre that hops or tunnels between like distortions shows their average, and one on another of the host's sites may differ.", "approximate_point_group": "Cs", "shells": [{"nucleus": "⁷Li", "count": 1, "role": "the defect's own", "place_Å": "1.55 0.00 -0.21", "from_the_nearest_atom_with_the_most_spin_Å": 1.93, "neighbours": "4 O at 1.84 to 1.93 Å", "spin_on_each_atom": {"HSE06": -0.007, "DD-PBE0": -0.007, "r²SCAN": -0.01, "PBEsol": -0.007}, "spin_in_its_sphere_in_HSE06": {"s": -0.001, "p": -0.003}, "isotropic_a_MHz": {"HSE06": -3.52, "DD-PBE0": -3.57, "PBEsol": -2.7}, "axial_b_MHz": {"HSE06": -0.74, "DD-PBE0": -0.74, "r²SCAN": -0.7, "PBEsol": -0.62}, "principal_values_in_HSE06_MHz": [-4.99, -2.82, -2.74], "axis_of_b_in_HSE06": "0.95 0.00 -0.32", "quadrupole_coupling_eQVzz/h_MHz": {"HSE06": 0.08, "DD-PBE0": 0.08, "r²SCAN": 0.07, "PBEsol": 0.06}}, {"nucleus": "⁴⁷Ti", "count": 1, "role": "the defect's own", "place_Å": "-1.55 0.00 0.21", "from_the_nearest_atom_with_the_most_spin_Å": 3.65, "neighbours": "6 O at 1.88 to 2.13 Å", "spin_on_each_atom": {"HSE06": -0.001, "DD-PBE0": -0.001, "r²SCAN": -0.002, "PBEsol": -0.002}, "spin_in_its_sphere_in_HSE06": {"d": -0.001}, "isotropic_a_MHz": {"HSE06": 0.04, "DD-PBE0": 0.04, "r²SCAN": 0.07, "PBEsol": 0.07}, "core's_part_of_a_in_HSE06_MHz": -0.02, "axial_b_MHz": {"HSE06": -0.04, "DD-PBE0": -0.04, "r²SCAN": -0.04, "PBEsol": -0.04}, "principal_values_in_HSE06_MHz": [0.09, 0.07, -0.05], "quadrupole_coupling_eQVzz/h_MHz": {"HSE06": 29.7, "DD-PBE0": 29.8, "r²SCAN": 29.6, "PBEsol": 29.3}, "η_in_HSE06": 0.98}, {"nucleus": "¹⁷O", "count": 1, "role": "the one with the most spin in HSE06", "place_Å": "1.26 -0.01 -2.12", "neighbours": "1 Li at 1.93 Å and 2 Ga at 2.03 Å", "spin_on_each_atom": {"HSE06": 0.932, "DD-PBE0": 0.936, "r²SCAN": 0.886, "PBEsol": 0.747}, "spin_in_its_sphere_in_HSE06": {"s": 0.013, "p": 0.731}, "isotropic_a_MHz": {"HSE06": -16.3, "DD-PBE0": -16.8, "r²SCAN": -34.2, "PBEsol": -8.69}, "core's_part_of_a_in_HSE06_MHz": 38.7, "axial_b_MHz": {"HSE06": -44.8, "DD-PBE0": -45.0, "r²SCAN": -42.8, "PBEsol": -34.4}, "principal_values_in_HSE06_MHz": [-106, 28.5, 28.4], "axis_of_b_in_HSE06": "1.00 0.00 0.03", "quadrupole_coupling_eQVzz/h_MHz": {"HSE06": -14.9, "DD-PBE0": -15.0, "r²SCAN": -13.9, "PBEsol": -10.2}, "η_in_HSE06": 0.17}, {"nucleus": "¹⁷O", "count": 2, "place_Å": "2.61 -1.55 0.05", "from_the_nearest_atom_with_the_most_spin_Å": 2.99, "neighbours": "1 Li at 1.89 Å and 2 Ga at 1.89 to 2.01 Å", "spin_on_each_atom": {"HSE06": 0.815, "DD-PBE0": 0.825, "r²SCAN": 0.744, "PBEsol": 0.638}, "spin_in_its_sphere_in_HSE06": {"s": 0.013, "p": 0.663}, "isotropic_a_MHz": {"HSE06": -20.3, "DD-PBE0": -20.8, "r²SCAN": -34.3, "PBEsol": -11.0}, "core's_part_of_a_in_HSE06_MHz": 35.6, "axial_b_MHz": {"HSE06": -41.5, "DD-PBE0": -42.1, "r²SCAN": -38.3, "PBEsol": -31.9}, "principal_values_in_HSE06_MHz": [-103, 21.4, 21.0], "axis_of_b_in_HSE06": "-0.23 -0.04 0.97", "quadrupole_coupling_eQVzz/h_MHz": {"HSE06": -12.2, "DD-PBE0": -12.4, "r²SCAN": -10.6, "PBEsol": -7.92}, "η_in_HSE06": 0.52}, {"nucleus": "¹⁷O", "count": 2, "place_Å": "2.07 1.52 2.46", "from_the_nearest_atom_with_the_most_spin_Å": 4.9, "neighbours": "3 Ga at 1.86 to 1.99 Å", "spin_on_each_atom": {"HSE06": 0.144, "DD-PBE0": 0.138, "r²SCAN": 0.175, "PBEsol": 0.205}, "spin_in_its_sphere_in_HSE06": {"s": 0.006, "p": 0.129}, "isotropic_a_MHz": {"HSE06": -12.9, "DD-PBE0": -12.9, "r²SCAN": -15.0, "PBEsol": -9.77}, "core's_part_of_a_in_HSE06_MHz": 7.15, "axial_b_MHz": {"HSE06": -8.48, "DD-PBE0": -8.16, "r²SCAN": -10.0, "PBEsol": -11.1}, "principal_values_in_HSE06_MHz": [-29.9, -4.45, -4.37], "axis_of_b_in_HSE06": "-0.23 -0.01 0.97", "quadrupole_coupling_eQVzz/h_MHz": {"HSE06": 3.13, "DD-PBE0": 3.25, "r²SCAN": 2.47, "PBEsol": 2.06}, "η_in_HSE06": 0.02}, {"nucleus": "⁶⁹Ga", "count": 2, "place_Å": "1.57 -3.07 -0.37", "from_the_nearest_atom_with_the_most_spin_Å": 3.54, "neighbours": "4 O at 1.82 to 1.89 Å", "spin_on_each_atom": {"HSE06": -0.006, "DD-PBE0": -0.006, "r²SCAN": -0.007, "PBEsol": -0.004}, "spin_in_its_sphere_in_HSE06": {"s": -0.005, "p": -0.01, "d": 0.005}, "isotropic_a_MHz": {"HSE06": -25.9, "DD-PBE0": -25.8, "r²SCAN": -26.6, "PBEsol": -23.9}, "axial_b_MHz": {"HSE06": 0.41, "DD-PBE0": 0.42, "r²SCAN": 0.45, "PBEsol": 0.47}, "principal_values_in_HSE06_MHz": [-26.5, -26.1, -25.1], "axis_of_b_in_HSE06": "-0.22 -0.17 0.96", "quadrupole_coupling_eQVzz/h_MHz": {"HSE06": 24.2, "DD-PBE0": 24.6, "r²SCAN": 21.5, "PBEsol": 18.6}, "η_in_HSE06": 0.77}, {"nucleus": "⁶⁹Ga", "count": 2, "place_Å": "1.52 -1.58 -3.39", "from_the_nearest_atom_with_the_most_spin_Å": 2.03, "neighbours": "6 O at 1.93 to 2.05 Å", "spin_on_each_atom": {"HSE06": -0.007, "DD-PBE0": -0.007, "r²SCAN": -0.008, "PBEsol": -0.007}, "spin_in_its_sphere_in_HSE06": {"s": -0.004, "p": -0.007}, "isotropic_a_MHz": {"HSE06": -20.9, "DD-PBE0": -20.6, "r²SCAN": -22.2, "PBEsol": -24.6}, "axial_b_MHz": {"HSE06": -0.24, "DD-PBE0": -0.24, "r²SCAN": -0.32, "PBEsol": -0.26}, "principal_values_in_HSE06_MHz": [-21.4, -20.8, -20.5], "axis_of_b_in_HSE06": "-0.56 0.65 0.52", "quadrupole_coupling_eQVzz/h_MHz": {"HSE06": 13.1, "DD-PBE0": 13.2, "r²SCAN": 11.9, "PBEsol": 10.7}, "η_in_HSE06": 0.66}, {"nucleus": "⁶⁹Ga", "count": 2, "place_Å": "4.61 -1.52 0.29", "from_the_nearest_atom_with_the_most_spin_Å": 4.4, "neighbours": "6 O at 1.93 to 2.06 Å", "spin_on_each_atom": {"HSE06": -0.006, "DD-PBE0": -0.006, "r²SCAN": -0.007, "PBEsol": -0.005}, "spin_in_its_sphere_in_HSE06": {"s": -0.003, "p": -0.006}, "isotropic_a_MHz": {"HSE06": -18.8, "DD-PBE0": -18.6, "r²SCAN": -19.7, "PBEsol": -19.4}, "axial_b_MHz": {"HSE06": -0.2, "DD-PBE0": -0.2, "r²SCAN": -0.22, "PBEsol": -0.19}, "principal_values_in_HSE06_MHz": [-19.2, -18.8, -18.4], "quadrupole_coupling_eQVzz/h_MHz": {"HSE06": 10.7, "DD-PBE0": 10.8, "r²SCAN": 10.3, "PBEsol": 10.6}, "η_in_HSE06": 0.93}], "agreement_between_methods": {"about": "Each is against HSE06. The overlap is 1 − Σ|s − s′|/Σ(|s| + |s′|) over all atoms, and is 1 where their spins are the same. The counts and the mean are over the shells above that have a principal value of 5 MHz or more in HSE06, and the mean is of the changes' sizes, in the principal value whose axis lies nearest to that of HSE06's largest. DD-PBE0 has nearly HSE06's share of exact exchange in this host, so their agreement is little test.", "DD-PBE0": {"overlap_of_the_atoms'_spins": 0.99, "shells_with_the_same_sign_of_a": "6 of 6", "same_strongest_shell": true, "mean_change_in_the_largest_principal_value_percent": 1}, "r²SCAN": {"overlap_of_the_atoms'_spins": 0.94, "shells_with_the_same_sign_of_a": "6 of 6", "same_strongest_shell": true, "mean_change_in_the_largest_principal_value_percent": 9}, "PBEsol": {"overlap_of_the_atoms'_spins": 0.83, "shells_with_the_same_sign_of_a": "6 of 6", "same_strongest_shell": true, "mean_change_in_the_largest_principal_value_percent": 15}}, "host_crystal": {"space_group": "C2/m", "primitive_cell_Å": ["0.0000 3.0398 0.0000", "-1.3888 0.0000 5.6410", "6.1283 -1.5199 0.0022"], "supercell_matrix": [[-2, -2, -1], [-4, 1, 0], [1, -1, -2]], "nearest_image_Å": 12.6}, "run_times": ["a rough start in PBEsol or PBEsol+U, an HSE06 relaxation, and the couplings in HSE06 and then in the three other methods, in VASP (170 atoms): 11,539 s on 32 vCPUs (AMD EPYC).", "a rough start in PBEsol or PBEsol+U and an HSE06 relaxation of the other state, in VASP (170 atoms): 4,985 s on 32 vCPUs (Intel Xeon)."]}